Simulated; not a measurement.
{"formula": "Hf3NbSn2C2", "space_group": "P3m1", "property": "orbital make-up of the electronic states", "method": {"name": "r²SCAN, with Löwdin's projections of the states", "program": "our DFT code", "known_error": "In our tests on 61 crystals, our DFT code and VASP agreed within 0.05 eV on a centre and 1 point on a share nine times in ten, but another choice of orbitals often changes a share by 10 to 60% of itself, and typically moves a centre by 0.1 eV, or by 0.3 for an early metal's d and 0.7 for a metal's p."}, "notes": ["Our DFT code projects the states on free atoms' orbitals, made orthogonal by Löwdin's method, and our own script averages over energy, so counts and shares are approximate.", "A shell's centre is the mean energy of the middle 80% of its filled states, over all its element's atoms, and its marks are the means around their 10% and 90% points. Its count includes its share of the bonds, so a formally empty shell has one too.", "Energies are from the Fermi level, and states are counted down to −17 eV. A shell may have gaps between its marks, so its centre is a mean and needn't be a level. Weight in a distant band can pull a mark far out, and the centre too.", "Densities of states are of both spins, and are converged to about 5%, except beside narrow peaks and in dips. Those at the Fermi level are averaged over about 0.1 eV, so beside a steep edge they take in its tail.", "The rest of the states lies in shells that aren't named, such as most elements' outer s, or in no orbital, as between the atoms. Most metals' empty p shells aren't projected on, so their neighbours' counts and shares take in part of that weight.", "These states are calculated without spin–orbit coupling, which would split Hf 5d and Sn 5p.", "The remaining notes are on the crystal's structure and ground state.", "r²SCAN puts grey tin, the reference for Sn, about 0.1 eV per atom too far below white tin, the metal (against the real difference in Mehl et al., arXiv:2010.07168). So a metal's formation energy can be about 0.1 eV too high for each Sn atom, as our fit to measured intermetallics also finds, with a wide scatter. That changes its energy above the hull only where elemental Sn is a competing phase."], "structure": {"cell": {"a": 3.301, "c": 14.326}, "sites": [["Hf", "1a", 0, 0, 0], ["Hf", "1a", 0, 0, 0.3337], ["Hf", "1b", "1/3", "2/3", 0.5059], ["Nb", "1b", "1/3", "2/3", 0.8324], ["Sn", "1a", 0, 0, 0.6729], ["Sn", "1b", "1/3", "2/3", 0.1673], ["C", "1c", "2/3", "1/3", 0.4196], ["C", "1c", "2/3", "1/3", 0.9155]], "relaxed_in": "r²SCAN", "starting_structure": "a calculated one from the Open Quantum Materials Database"}, "values": {"filled_shells": {"Hf 5d": {"electrons_per_atom": 3.0, "centre_eV": null, "lower_mark_eV": null, "upper_mark_eV": -0.7}, "Nb 4d": {"electrons_per_atom": 4.2, "centre_eV": -3.05, "lower_mark_eV": null, "upper_mark_eV": -0.5}, "Sn 5s": {"electrons_per_atom": 1.4, "centre_eV": -7.94, "lower_mark_eV": -10.4, "upper_mark_eV": -3.8}, "Sn 5p": {"electrons_per_atom": 2.7, "centre_eV": -3.5, "lower_mark_eV": null, "upper_mark_eV": -1.5}, "C 2p": {"electrons_per_atom": 3.3, "centre_eV": -4.11, "lower_mark_eV": -5.7, "upper_mark_eV": -2.9}}, "states_at_the_fermi_level_per_eV_per_atom": 0.45, "mean_states_per_eV_per_atom_in_ranges_from_the_fermi_level": {"−1.5 to 0 eV": 0.31, "−0.3 to 0 eV": 0.4, "0 to 0.3 eV": 0.45, "0 to 1.5 eV": 0.48}, "shares_at_the_fermi_level_percent": {"Hf 5d": 40, "Nb 4d": 37, "Sn 5p": 14, "C 2p": 4, "Sn 5s": 2, "the rest": 4}, "states_at_the_fermi_level_per_eV_per_atom_of_its_element": {"Hf 5d": 0.48, "Nb 4d": 1.32, "Sn 5s": 0.033, "Sn 5p": 0.25, "C 2p": 0.07}}, "ground_state": {"method": "r²SCAN", "program": "our DFT code", "energy_above_hull_meV_per_atom": 16, "magnetic_order": "none"}, "notes_on_the_results": {"notes": ["Part of Hf 5d lies far down, among the s bands, which pull its lower mark down to −8.7 eV, and can pull its centre too, which comes out at −3.33 eV, so neither is given as a value.", "Part of Nb 4d lies far down, among the s bands, which pull its lower mark down to −7.5 eV, so that isn't given as a value.", "Part of Sn 5p lies far down, among the s bands, which pull its lower mark down to −7.7 eV, so that isn't given as a value.", "Within 1.5 eV of the Fermi level the density of states, per eV and atom and averaged over about 0.1 eV, is highest (0.67) at +1.45 eV. Within 1.5 eV of the Fermi level it is lowest (0.24) at −1.20 eV."]}, "run_times": {"this_property": ["Our DFT code, r²SCAN single point with density of states (8 atoms, 432 k-points, 2,645-point k-mesh for the density of states): 29 s on 16 vCPUs (AMD EPYC)."]}}